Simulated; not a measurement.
{"formula": "CrPd9Ga2", "space_group": "P4/mmm", "property": "magnetic moments under pressure", "method": {"name": "r²SCAN, from cells of slightly less and more volume with the shape and atoms relaxed, at 0 K", "program": "dft", "known_error": "In our tests of r²SCAN on three strongly magnetic metals, the net moment's fall with pressure was within 12% of the measured one in two of them, but three times too small in YFe₂, and in 29 crystals whose d ln m/d ln V was 1 or more, another meta-GGA found no magnetic order in half, and typically differed by a factor of two in the rest."}, "notes": ["The remaining notes are on the crystal's structure and ground state.", "r²SCAN puts the magnetic metals Cr, Fe and Co too low in energy beside many of their compounds, so one that has been made can seem unstable, most of all where that element is among its competing phases.", "r²SCAN can give a metal moments that are too large, or that the real one lacks, and can choose the wrong order."], "values": {"log_moment_slope_with_log_volume": 0.8, "hydrostatic_bulk_modulus_GPa": 173}, "structure": {"cell": {"a": 3.903, "c": 11.554}, "sites": [["Cr", "1a", 0, 0, 0], ["Pd", "1c", 0.5, 0.5, 0], ["Pd", "2e", 0, 0.5, 0.5], ["Pd", "2h", 0.5, 0.5, 0.3329], ["Pd", "4i", 0, 0.5, 0.1671], ["Ga", "2g", 0, 0, 0.3366]], "relaxed_in": "r²SCAN", "starting_structure": "a calculated one from the Alexandria database"}, "ground_state": {"method": "r²SCAN", "program": "dft", "energy_above_hull_meV_per_atom": 35, "magnetic_order": "antiferromagnetic"}, "notes_on_the_results": {"notes": ["With 2% less and more volume (steps of 0.02 in ln V), and the shape and atoms relaxed, in the same magnetic order, the pressure changes by +3.64 and −3.27 GPa, which is a bulk modulus of 173 GPa. Each 1% of volume changes a by 0.35% and c by 0.31%.", "The integral of the spin density's size, which is 0.33 μB per atom, changes by −1.63% when squeezed and by +1.56% when stretched, so d ln m/d ln V is 0.80."]}, "run_times": {"this_property": ["r²SCAN relaxation in a fixed cell, 7 runs (24 atoms, 294 k-points, spin-polarised): from 25 s (1 step) to 2.0 min (3 steps) on 16 vCPUs, summing to 6.8 min."]}}